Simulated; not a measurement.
{"formula": "ThPaN3", "space_group": "Pnma", "property": "band gap", "method": {"name": "HSE06, without phonons or spin–orbit coupling, but for the values that name the coupling", "program": "dft", "known_error": "In our three tests on gaps that end in an empty f level, HSE06 without spin–orbit coupling lay 0 to 1.1 eV above the measured optical gap."}, "notes": ["HSE06's band edges were sought on its k-mesh, at points where the ground state's bands lie at or near their edges, and where its own levels pointed to a narrower gap. So a place that symmetry doesn't fix is usually taken from those bands, and is only rough.", "The change that spin–orbit coupling makes to the gap is from HSE06 made self-consistent with it.", "Coordinates of k are in the reciprocal axes of the conventional cell.", "The remaining notes are on the crystal's structure and ground state.", "Few compounds of Pa have been made, so a missing competing phase is likelier than usual."], "structure": {"cell": {"a": 6.088, "b": 8.726, "c": 5.944}, "sites": [["Th", "4c", 0.0434, 0.25, 0.4878], ["Pa", "4a", 0, 0, 0], ["N", "4c", 0.4378, 0.25, 0.6308], ["N", "8d", 0.192, 0.5707, 0.696]], "relaxed_in": "r²SCAN", "starting_structure": "a guess, made by putting other elements into another crystal's structure, and relaxing or resizing it with learned potentials"}, "values": {"band_gap_eV": 3.2, "gap_type": "direct", "valence_top_at": "near k = (0.2, 0, 0)", "conduction_bottom_at": "near k = (0.2, 0, 0)", "least_direct_gap_eV": 3.2, "band_gap_with_spin_orbit_eV": 2.97, "least_direct_gap_with_spin_orbit_eV": 2.97}, "ground_state": {"method": "r²SCAN", "program": "dft", "energy_above_hull_meV_per_atom": 0, "band_gap_eV": 2.28, "band_gap_with_spin_orbit_eV": 1.97, "magnetic_order": "none"}, "run_times": {"this_property": ["HSE06 single point with band energies, 2 runs (20 atoms): 72 s (18 k-points, bands at 3 k-points) and 91 s (32 k-points, bands at 4 k-points) on 16 vCPUs.", "HSE06+SOC single point with band energies (20 atoms, 18 k-points, bands at 3 k-points): 11 min on 32 vCPUs (Intel Xeon).", "Together these used 6.5 vCPU-hours."]}}